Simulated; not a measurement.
{"formula": "BaBi4Cu3O12", "space_group": "Im-3", "property": "magnetic ground state among collinear orders", "method": {"name": "r²SCAN", "program": "dft", "known_error": "On oxides and halides that come out as metals without a U in our tests, it told rightly whether a magnet has a net moment or is an antiferromagnet in 25 of 44, and gave moments to 32 of 38 that have no magnetic order. Its competing phases and elements may have used any of our builds. Put on one zero, their energies agreed within 0.13 meV per atom in nine of ten, but about one magnetic run in fifty ended in another state."}, "notes": ["The moments are spins alone, and a site's is that within a sphere whose radius is about 0.4 of its atom's shortest bond.", "The values with spin–orbit coupling rest on a further run, with no atom moved and the spins started along c. All the others leave it out.", "r²SCAN binds monovalent Cu in oxides too weakly against divalent Cu and the metal, by about 0.1 eV for each Cu atom in our test against measurement. So it makes Cu₂O unstable against CuO and Cu, though the real one is stable.", "Without a U, r²SCAN can turn an insulating oxide or halide with moments into a metal.", "r²SCAN can give a metal moments that are too large, or that the real one lacks, and can choose the wrong order."], "caution": "Some of these results are doubtful; see the notes after them.", "structure": {"cell": {"a": 8.157}, "sites": [["Ba", "2a", 0, 0, 0], ["Bi", "8c", 0.25, 0.25, 0.25], ["Cu", "6b", 0, 0.5, 0.5], ["O", "24g", 0, 0.1595, 0.3232]], "relaxed_in": "r²SCAN", "starting_structure": "a calculated one from the Alexandria database"}, "values": {"magnetic_order": "antiferromagnetic", "kind_of_order_is_decided_in_this_method": true, "net_moment_μB_per_formula_unit": 0.0, "site_moments_μB": {"Cu": [0.48, -0.48], "O": [0.05, -0.05]}, "with_spin_orbit": {"sizes_of_spin_moments_μB": {"Cu": 0.47}}, "without_it_on_the_same_k_points": {"sizes_of_spin_moments_μB": {"Cu": 0.47}}, "list_of_orders": [{"order": "the ground state's order (spins opposed in all of the Cu–Cu pairs at 4.08 Å)", "energy_meV_per_magnetic_atom": -13.9}, {"order": "spins opposed in 1/3 of the Cu–Cu pairs at 4.08 Å", "energy_meV_per_magnetic_atom": -1.0}, {"order": "parallel spins", "energy_meV_per_magnetic_atom": 0}, {"order": "spins opposed in 2/3 of the Cu–Cu pairs at 4.08 Å", "energy_meV_per_magnetic_atom": 4.7}]}, "ground_state": {"method": "r²SCAN", "program": "dft", "energy_above_hull_meV_per_atom": 70}, "notes_on_the_results": {"notes": ["By their coarse meshes of k-points, the list's energies can be several meV off.", "Spins are opposed in all of the Cu–Cu pairs at 4.08 Å and in none at 5.77 Å. The spins form alternating (111) layers, 2.4 Å apart.", "This is the lowest state found from five collinear starts. The list's distances and energies, per Cu, are from rougher runs with fewer k-points, on the structure relaxed from parallel spins. With the two compared states relaxed and with the full k-points, this state lies 16.5 meV per Cu below parallel spins. The list leaves out the state without moments, which lies at +49."]}}